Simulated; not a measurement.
{"film": "amorphous In–Ga–Zn oxide (In:Ga:Zn = 2:3:1)", "defect": "one Cl in place of an O", "series": "Cl atoms in place of O in amorphous In–Ga–Zn oxide (In:Ga:Zn = 2:3:1), from site to site", "method": "Plane-wave PAW DFT in our DFT code, at the one k-point (¼, ¼, ¼) and at the film's own fixed lattice. r²SCAN found the structures, with the middle of a smooth cutoff at 330 eV in the searches and then at 540 eV. HSE06, DD-PBE0 and HISS are single points at those structures, at 510 eV. DD-PBE0 has 1/ε∞ = 0.282 of exact exchange, by the film's calculated ε∞, and HISS is a double range-separated hybrid. An even number of electrons was relaxed without spin, and then tested for a lower magnetic state in r²SCAN, but not in the hybrids. \"HSE06, relaxed\" is no single point, but has each structure converged again in HSE06. At each charge DFT relaxed starting structures about the site. Where a first round of those gave a form of the wanted sort, with an even number of electrons, a learned potential proposed more. The lowest form of that sort was taken, which needn't be the lowest in the cell. Where hops were searched, it then settled, step by step, into any lower minimum that it reaches with its charge kept, either over less than 0.2 eV or, if that minimum is no hop away, by a way no higher than its lowest hop. The film wasn't annealed about it. At +1 it's the ion Cl⁻ at the chosen O's site, or within 2.5 Å of it. At −1, r²SCAN searched for a form that traps two further electrons on metals, of which one lies within 4.2 Å of that site or of the ion. Where there is none, or the level (+1/−1) lies over the conduction edge, it's a shallow donor as far as this search shows, and any such trap is at most metastable. Its starts had the ion at or beside its site, so that form and level are for an ion that has had no time to diffuse away. Parting into a neutral vacancy and a distant ion is often lower, and is estimated apart, where both were calculated. That adds the vacancy's formation energy to that of the added ion that is its cell's lowest in r²SCAN, with no interaction or barrier. Charge 0 wasn't searched, since all three traps of one electron that we tested gave it to the band in a larger cell. A formation energy has the Fermi level at the same method's conduction edge, counts Cl from ½Cl₂ and O from ½O₂ at rest, and has Kumagai and Oba's correction for a charge's images. A level (q/q′) is the Fermi level at which those charges' lowest forms tie. Unless they say otherwise, levels are counted from the same method's conduction edge in the perfect cell, with its atoms at rest, so a positive one is in the band. The valence edge is that cell's highest filled level, and a level under it means that the holes would rather be in the band. Two charges' forms may lie at different places, and what is calculated from both then includes the energy of that move. The edges are from a 2×2×2 mesh through Γ. Electrons that spread over more than a quarter of the atoms are the band's, and give no value. Atoms' charges and spins, lengths and harmonic wavenumbers are r²SCAN's, the last with all but the defect's own atoms held. A free energy adds the ideal gases, those atoms' modes and an O₂'s spin states, less the chosen O's three modes for each O of the film that those atoms include or replace, and no other change in the film's vibrations or edges. To see whether the glass itself had relaxed, each of r²SCAN's forms was undone and relaxed, which can miss a gain. A form one hop away wasn't, and may include one. It's the end of a hop that was recorded, and others may end lower. In, Ga and Zn count as bonded to O, F or N within 2.65, 2.35 and 2.5 Å, and to Cl within 0.35 more. Two anions are bonded within 2.1 Å, or 2.3 with Cl. A metal's count of O leaves out an added O₂. Its bond to O is broken or made if it passes that length by 0.15 Å on both sides. Coordinates are in Å from the middle of the defect's anions, or from the O that has most of a lone hole, as are a form's distances to the chosen site and to other forms. The film's change leaves out any atom that is added or taken out, with its bonds.", "film's_making": "The film is modelled by 8 cubic, periodic and stoichiometric cells of 174 atoms, with no surface and no hydrogen of their own. A learned potential cooled each from a melt, at 10 K/ps from 1,900 to 700 K, at no pressure. r²SCAN relaxed the cells to zero pressure, though a cube keeps a shear stress of about 1 GPa, and aged them: it put a vacancy (neutral, and +2) or a proton at each O, or a hydride beside each metal atom, relaxed, undid that and relaxed again, and kept any form that was over 0.04 eV lower with no O–O or metal–metal bond. A wider search can still find lower ones. A sputtered or ALD film isn't made so, and its structure may differ.", "known_errors": "At 30 sites of ten such defects in three compositions, r²SCAN's search was repeated with up to twice the starts and other random shakes. Of their 55 forms, 51 kept their energy within 0.05 eV. The other four differed by 0.3 to 0.5 eV (20 to 35% of r²SCAN's mean gap), two each way, so a search can miss a lower form. The two that fell were among the five traps beside F or Cl, so the level (+1/−1) may well be too high, there by 0.15 eV. In cells four times as large, relaxed again in r²SCAN at the lower cutoff and with no new search, 55 formation energies moved by 0.13 eV, and 39 levels by 0.12 (root mean squares; both about 9% of that gap). Those of charged added O, of two holes and of two trapped electrons moved by up to 0.5. At the same structures, 16 r²SCAN levels differed in VASP by 0.04 eV, and 47 formation energies by 0.08 (root mean squares; 3 and 6% of that gap). At 15 sites this defect's formation energy at +1 was higher there, by 0.13 eV (9%) on average, for a reason that we haven't traced. From each method's conduction edge, 27 two-electron levels of added O, and of N, F or Cl in an O's place, lay on average 0.60 eV higher in r²SCAN than in the RPA with G₀W₀'s edge, and 0.42 higher in HSE06 (20 and 14% of G₀W₀'s gap). DD-PBE0's and HISS's differed from the RPA's by 2 and 4% of it (root mean squares).", "lab_check": "No energy or level of this defect in an amorphous film was compared with a measurement, so those and their trends with composition are unchecked. In crystals, the enthalpies of making ZnCl₂, GaCl₃ and InCl₃ from their metals' oxides and Cl₂, with O₂ given off, were compared with measured ones, at 298 K and with r²SCAN's harmonic modes. HSE06's were 0.06 eV off for each Cl (a root mean square; 25% of these small enthalpies), within our bar of 0.2 eV, r²SCAN's 28%, DD-PBE0's 24% and HISS's 9%. HSE06's changes between metals were off by 12% of the measured changes, within our bar of 50%. None has dispersion, which would lower these open crystals, so errors may cancel there. HSE06's gap of amorphous InGaZnO₄ is 21% under measured ones, and DD-PBE0's and HISS's are 8 to 9% over.", "cell": {"atoms": "In24 Ga36 Zn12 O102", "side_Å": 12.95, "film's_density_g/cm³": 5.81}, "site": "cell 5, site 104 (In2Ga2), an O that was chosen at random, apart from its cell's others", "that_O_in_the_perfect_film": {"its_metals_(and_how_many_O_each_has)": "Ga at 1.87 Å (4 O), Ga at 2.04 Å (5 O), In at 2.26 Å (6 O), In at 2.41 Å (5 O)", "Bader_charge_e": -1.32, "electron's_potential_energy_over_the_mean_at_O_eV": -0.18, "atoms_within_3.5_Å_of_it_xyz": "O 0.00 0.00 0.00; Ga 1.81 0.28 -0.34; Ga -0.69 -1.87 -0.41; In -1.71 1.05 -1.05; In -0.87 0.74 2.13; O -1.41 -1.82 1.47; O -2.39 -0.99 -0.93; O -2.64 0.97 1.01; O 2.04 2.00 -1.01; O 0.84 -2.92 -0.09; O 2.76 0.51 1.22; O -0.63 2.94 -0.90; O 2.66 -1.01 -1.34; O -0.35 -2.15 -2.31; O -0.75 0.99 -2.99; O 0.13 2.55 2.04; O 0.48 -0.34 3.24; Zn 0.80 3.28 0.43"}, "cell's_gap_eV": {"r²SCAN": 1.56, "HSE06": 2.67, "DD-PBE0": 3.69, "HISS": 3.62, "HSE06, relaxed": 2.74}, "calculated_static_permittivity_in_the_correction": 12.9, "charges": [{"charge": "+1", "starting_structures": "24", "it_is": "a chloride ion", "its_anions": [{"atom": "Cl", "its_metals_(and_how_many_O_each_has)": "Ga at 2.24 Å (3 O), In at 2.61 Å (5 O), Ga at 2.66 Å (5 O), In at 2.74 Å (4 O)", "Bader_charge_e": -0.65}], "from_the_chosen_site_Å": 0.23, "film's_change": {"furthest_move": "Ga by 0.56 Å", "move_over_0.5_Å": "2 Ga", "bonds_broken": "1 Zn–O"}, "atoms_within_3.5_Å_xyz": "Cl 0.00 0.00 0.00; Ga 2.13 0.42 -0.53; In -2.03 1.10 -1.23; Ga -1.07 -2.35 -0.63; In -1.18 1.03 2.25; O -1.62 -2.01 1.21; O -2.56 -1.00 -1.09; O 2.73 0.62 1.15; O -2.80 1.01 0.91; O 0.23 -0.19 3.13; O 0.63 -3.08 -0.30; O 2.64 -1.06 -1.45; O 2.12 1.99 -1.37; O -0.80 2.96 -0.99; O -0.53 -2.22 -2.48; O -0.08 2.70 2.02; Ga 1.93 0.23 2.76; O -0.95 1.05 -3.08", "its_own_atoms'_wavenumbers_cm⁻¹": [332, 195, 186], "formation_energy_eV": {"r²SCAN": 1.84, "HSE06": 2.09, "DD-PBE0": 2.48, "HISS": 2.47, "HSE06, relaxed": 2.11}, "of_which_the_images'_correction_in_r²SCAN_eV": 0.11, "to_add_for_a_free_energy_eV": {"against": "1 bar of Cl₂ and 0.2 bar of O₂", "100 °C": -0.03}}, {"charge": "−1", "starting_structures": "47, of which 30 shared their charge with a band, or had no bond to hold it", "it_is": "a chloride ion, with two electrons trapped near it", "its_anions": [{"atom": "Cl", "its_metals_(and_how_many_O_each_has)": "Ga at 2.50 Å (3 O), In at 2.59 Å (5 O), Ga at 2.59 Å (5 O), In at 2.66 Å (4 O)", "Bader_charge_e": -0.66}], "trapped_electrons": {"of_the_highest_filled_level": "In with 5 O has 20% (and gains 0.62 e), Ga with 3 O has 17% (and gains 0.49 e)", "closest_of_those_metals": "In–Ga at 2.67 Å, against 3.34 in the perfect film"}, "from_the_chosen_site_Å": 0.23, "film's_change": {"furthest_move": "O by 1.69 Å", "move_over_0.5_Å": "1 O and 2 Ga", "bonds_broken": "1 In–O and 1 Zn–O", "bonds_made": "1 Ga–O and 1 Zn–O"}, "atoms_within_3.5_Å_xyz": "Cl 0.00 0.00 0.00; Ga 2.17 0.87 -0.88; In -1.98 1.09 -1.25; Ga -1.00 -2.30 -0.68; In -1.12 1.03 2.19; O -1.57 -2.03 1.18; O 2.56 0.76 0.99; O -2.54 -1.01 -1.13; O -2.78 1.02 0.89; O 0.28 -0.16 3.12; O 0.70 -3.06 -0.35; O 2.69 -0.85 -1.50; O -0.83 2.97 -1.00; Ga 1.96 0.29 2.63; O -0.44 -2.15 -2.51; O -0.08 2.74 1.99; O -0.99 0.95 -3.15", "its_own_atoms'_wavenumbers_cm⁻¹": [271, 210, 193], "trapped_electrons'_Kohn–Sham_level_from_the_conduction_edge_eV": {"r²SCAN": -0.23, "HSE06": -0.82, "DD-PBE0": -1.7, "HISS": -1.35, "HSE06, relaxed": -0.96}, "formation_energy_eV": {"r²SCAN": 3.83, "HSE06": 3.69, "DD-PBE0": 3.27, "HISS": 3.55, "HSE06, relaxed": 3.64}, "of_which_the_images'_correction_in_r²SCAN_eV": 0.12, "to_add_for_a_free_energy_eV": {"against": "1 bar of Cl₂ and 0.2 bar of O₂", "100 °C": -0.03}}], "between_the_charges'_forms_in_r²SCAN_Å": {"+1 and −1": 0.1}, "levels_from_the_conduction_edge_eV": {"(+1/−1)": {"r²SCAN": 1.0, "HSE06": 0.8, "DD-PBE0": 0.4, "HISS": 0.54, "HSE06, relaxed": 0.77}}, "stablest_of_these_charges_at_the_conduction_edge,_before_any_hop": {"r²SCAN": "+1", "HSE06": "+1", "DD-PBE0": "+1", "HISS": "+1", "HSE06, relaxed": "+1"}, "those_methods_agree_on_it": true, "notes": ["At charge −1, in r²SCAN, the highest filled level lies over the conduction edge or within 0.3 eV of it, so in a larger cell the band may take its electrons.", "In r²SCAN, HSE06, DD-PBE0, HISS and relaxed HSE06 it's a shallow donor here, unless the ion can leave its site behind, and this form at −1 is at most metastable."], "note_on_the_runs": "A run of rough relaxations has up to four, with the time of all and the steps of the longest.", "run_times": ["rough r²SCAN relaxations of a search, in our DFT code, 25 runs (174 atoms): 76 to 1,068 s each on 4 vCPUs (AMD EPYC, Intel Xeon).", "relaxations with a learned potential, and not DFT (174 atoms): 6 s on one shared H100.", "r²SCAN relaxation and single point, in our DFT code, 3 runs (174 atoms): 205 to 610 s each on 8 vCPUs (AMD EPYC, Intel Xeon).", "single points in HSE06, DD-PBE0, HISS, with the search for lower states, in our DFT code, 2 runs (174 atoms): 43 to 51 s each on one H100.", "HSE06 relaxation and single point, in our DFT code, 2 runs (174 atoms): 34 to 36 s each on one H100.", "r²SCAN force constants by finite differences, in our DFT code, 3 runs (174 atoms): 210 to 227 s each on 8 vCPUs (AMD EPYC).", "the molecule Cl₂ in each method, with its modes, in our DFT code (2 atoms): 702 s on 8 vCPUs (Intel Xeon).", "the molecule O₂ in each method, in our DFT code (2 atoms): 42 s on one H200.", "single points in HSE06, DD-PBE0, HISS, with the search for lower states, in our DFT code (174 atoms): 2,368 s on 16 vCPUs (Intel Xeon).", "HSE06 relaxation and single point, in our DFT code (174 atoms): 868 s on 16 vCPUs (Intel Xeon).", "single points in r²SCAN, HSE06, DD-PBE0, HISS, with the search for lower states, in our DFT code (174 atoms): 2,927 s on 32 vCPUs (AMD EPYC).", "single points in HSE06, with the search for lower states, in our DFT code (174 atoms): 46 s on one H100."]}